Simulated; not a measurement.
{"formula": "BiScS2", "space_group": "P2/c", "property": "band gap", "method": {"name": "HSE06, without phonons or spin–orbit coupling, but for the values that name the coupling", "program": "dft", "known_error": "In our tests HSE06 closed several narrow gaps, of up to 0.3 eV, and an optical one of 0.75 eV. A zero can also be false where the real crystal has a lower symmetry."}, "notes": ["The calculation keeps the crystal's symmetry, so it could miss a gap that needs orbitals or charges to order, or atoms to pair."], "values": {"band_gap_eV": 0.0, "band_gap_with_spin_orbit_eV": 0.0}, "structure": {"cell": {"a": 8.655, "b": 3.657, "c": 6.367, "beta": 104.25}, "sites": [["Bi", "2e", 0, 0.1797, 0.25], ["Sc", "2f", 0.5, 0.7474, 0.25], ["S", "4g", 0.3295, 0.2452, 0.3602]], "relaxed_in": "r²SCAN+rVV10", "starting_structure": "a calculated one from the Alexandria database"}, "ground_state": {"method": "r²SCAN+rVV10", "program": "dft", "energy_above_hull_meV_per_atom": 41, "band_gap_eV": 0.0, "band_gap_with_spin_orbit_eV": 0.0, "magnetic_order": "none"}, "notes_on_the_results": {"notes": ["When HSE06 is made self-consistent with spin–orbit coupling, there is still no gap.", "The remaining notes are on the crystal's structure and ground state.", "The crystal's relaxation began in space group P-1 with 8 atoms in the primitive cell, and ended within 0.03 Å of the higher symmetry of space group P2/c."]}, "run_times": {"this_property": ["HSE06 single point with band energies (8 atoms, 96 k-points, bands at 10 k-points): 3.8 min on 16 vCPUs (AMD EPYC).", "r²SCAN+SOC single point with band energies (8 atoms, 160 k-points, with a search for the band edges over many further k-points): 20 s on 16 vCPUs (AMD EPYC).", "HSE06+SOC single point with band energies (8 atoms, 96 k-points, bands at 4 k-points): 2.3 h on 16 vCPUs (AMD EPYC).", "r²SCAN single point (8 atoms, 48 k-points): 8 s on 4 vCPUs (AMD EPYC).", "r²SCAN single point (8 atoms, 480 k-points): 11 s on 16 vCPUs (AMD EPYC).", "r²SCAN single point with band energies (8 atoms, 216 k-points, bands at 616 k-points): 17 s on 16 vCPUs (AMD EPYC).", "Together these used 38 vCPU-hours."]}}